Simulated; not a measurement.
{"step": "Si–Si + HCl → Si–Cl + H–Si", "site": "a vacancy of O", "place": "2.5 Å into the amorphous SiO₂ from interface 1, monolayer MoS₂ under amorphous SiO₂", "stack": "amorphous SiO₂ on monolayer MoS₂", "series": ["the reactions of one O vacancy (at O149, a vacancy of O) in a stack of amorphous SiO₂ on monolayer MoS₂, by the reagent"], "model": "The clean cell has 183 atoms and is 12.7 × 11.0 Å in the plane. It repeats 6 Å of monolayer MoS₂ and 16 Å of amorphous SiO₂, with no vacuum. The periodic stack alternates unstrained monolayer MoS₂ with amorphous SiO₂, whose outermost O atoms are 14 Å apart, across van der Waals gaps. The oxide's faces have 2.9 hydroxyl groups per nm². The oxide was melted and quenched alone, between flat walls, on the learned potential NEP89, and then annealed on the learned potential PET-MAD, while a restraint kept the film from polarising along the normal. This one was chosen from 8 that r²SCAN+rVV10 relaxed, by their energies, gaps, built-in fields and odd coordinations. r²SCAN+rVV10 aged it by keeping whichever of 84 local disturbances lowered it, and relaxed its atoms and its period. It is one model of many possible local structures.", "method": "Plane-wave PAW DFT in our DFT code, with waves that fade out about a cutoff of 510 eV and end at 561, the one k-point (¼, ¼, ¼) and 0.01 eV of Gaussian smearing. A model of springs sketched routes for this step, with its possible partners and the sides from which they meet. A learned potential followed those, and proposed 4 routes. The meta-GGA r²SCAN took a single point at each one's top, and relaxed the ends of the lowest 2, with all atoms free in a fixed lattice. It ran a climbing-image nudged elastic band of five inner images on 2 of them, and the one with about the lowest top is given, with a preference for the named bonds and for low ends. The screened hybrid HSE06 then relaxed that route's ends and band again. The values in the double range-separated hybrid HISS are single points on HSE06's structures. The values in the GGA RPBE are single points on r²SCAN's structures. In this stack r²SCAN has rVV10 and HSE06 has D3(BJ), and the others have no dispersion. The periodic images of each stage's fitted dipole are removed by this study's own model of layered dielectrics. In the model that corrects for periodic images, the sheet has its bulk crystal's permittivities over one layer's spacing, and a further 0.6 Å of vacuum, with smoothed edges, parts it from the insulator on each side. That width was fitted to the far atoms' potentials in 58 charged states of such stacks with glasses, and in five with h-BN. Every functional's start, top and end were solved with a search for lower electronic states. This is one step at one site of one model, and another mechanism can be lower. The energies have no vibrations, tunnelling or temperature.", "known_errors": "Against 10 measured activation energies of H₂'s reaction with dangling bonds and of the H's loss, with zero-point terms, HSE06 was 0.35 eV off on average (16% of their size). That missed our marks, but beat predicting no change between like cases. The others' mean misses were: HISS 0.36 eV (17%), r²SCAN 0.39 eV (18%). At the Si and Ge of a channel, its barriers counted from H₂ in the gas were on average 0.33 eV too low (21%), and its energies to free an H atom 0.48 eV too high (18%). Some of the measured barriers count from H₂ dissolved in the oxide, which could move that first error by 0.1 eV (6%) either way. Those are all in Si, SiGe, SiC or SiO₂, and no other material's, passivant's or step's energy was checked. In 162 cases drawn at random, a wider search from another seed found a top over 0.1 eV lower in r²SCAN for 11, by up to 1.05 eV (65% of its barrier). In 124 cases, VASP's r²SCAN barrier on the same structures differed by 0.01 eV on average (0.9%). A site alone was relaxed once from the clean stack's structure, with no search for lower forms. ", "conventions": "The reaction energy is the end's less the start's. Each is this route's own local minimum, with the reactants or the products side by side, and their lowest form can lie well under it. Atoms keep their numbers in the clean stack, but for added ones and the site's own H, which follow those, and z runs across the layers. Each near atom is given in one periodic image, so a bond may cross the cell's edge. An IAO charge is an atom's charge in our DFT code's intrinsic atomic orbitals.", "bonds_in_HSE06": {"broken": ["Si71–Si75", "Cl184–H185"], "formed": ["Si71–Cl184", "Si75–H185"]}, "barrier_eV": {"HSE06": 0.96, "HISS": 1.04, "r²SCAN": 0.83, "RPBE": 1.11}, "reverse_barrier_eV": {"HSE06": 2.98, "HISS": 3.23, "r²SCAN": 2.91, "RPBE": 2.73}, "reaction_energy_eV": {"HSE06": -2.02, "HISS": -2.19, "r²SCAN": -2.08, "RPBE": -1.62}, "eV over the neutral site alone and HCl in the gas": {"start": {"HSE06": -0.62, "HISS": -0.21, "r²SCAN": -0.56, "RPBE": 0.02}, "top": {"HSE06": 0.34, "HISS": 0.83, "r²SCAN": 0.27, "RPBE": 1.13}, "end": {"HSE06": -2.64, "HISS": -2.4, "r²SCAN": -2.64, "RPBE": -1.6}}, "agreement_of_the_functionals": {"spread_of_the_barrier": "0.28 eV, or 29% of HSE06's barrier", "all_give_the_reaction_energy_one_sign": true}, "paths": {"HSE06": {"distance_along_it_angstrom": [0.0, 2.58, 6.33, 8.29, 11.11, 15.32, 21.3], "uncorrected_energy_eV": [0.0, 0.06, 0.07, 0.09, 0.15, 0.96, -2.02], "lengths_angstrom": {"Si71–Si75": [2.35, 2.35, 2.35, 2.35, 2.35, 2.6, 3.97], "Si71–Cl184": [5.56, 5.35, 4.3, 5.12, 4.72, 3.03, 2.03], "Si71–H185": [4.89, 5.35, 3.98, 5.38, 4.92, 1.76, 3.82], "Si75–Cl184": [5.67, 5.85, 4.39, 5.13, 4.8, 3.32, 3.54], "Si75–H185": [5.17, 5.79, 4.43, 5.71, 4.63, 1.83, 1.47], "Cl184–H185": [1.3, 1.29, 1.3, 1.29, 1.3, 1.7, 3.15]}}, "r²SCAN": {"distance_along_it_angstrom": [0.0, 2.7, 6.11, 8.6, 11.3, 15.67, 18.19], "uncorrected_energy_eV": [0.0, 0.06, 0.15, 0.2, 0.83, -1.98, -2.08], "lengths_angstrom": {"Si71–Si75": [2.36, 2.36, 2.36, 2.36, 2.61, 3.8, 3.97], "Si71–Cl184": [5.55, 4.79, 4.74, 3.48, 2.97, 2.04, 2.04], "Si71–H185": [4.76, 5.05, 4.93, 3.72, 1.76, 3.37, 3.81], "Si75–Cl184": [5.54, 5.24, 4.83, 3.96, 3.4, 3.42, 3.52], "Si75–H185": [5.06, 5.67, 4.65, 3.93, 1.89, 1.47, 1.47], "Cl184–H185": [1.31, 1.29, 1.31, 1.29, 1.69, 2.82, 3.14]}}}, "hydrogen's_vibrations_in_r²SCAN": {"moving_atoms_with_all_others_held": ["H185"], "harmonic_modes_per_cm": {"start": [428, 604, 2533], "top": ["648i", 922, 1331], "end": [799, 852, 2254]}, "zero_point_energy_to_add_eV": {"barrier": {"H": -0.081, "D": -0.058}, "reverse_barrier": {"H": -0.102, "D": -0.072}, "reaction_energy": {"H": 0.021, "D": 0.015}}}, "rates": {"about": "Estimates as (kT/h) exp(−barrier/kT), with any zero-point term above, and with no entropy or tunnelling. They are for atoms that already lie as at that end, so the supply of a reactant isn't in them. A barrier under 0.15 eV has none, nor has a path with no top between its ends, or an end that is held or that lies over a dip. The isotope ratio is from the harmonic partition functions of the modes above. An error of 0.1 eV is a factor of 18 at 125 °C, and of 6 at 400 °C.", "forward at 125 °C": {"log10_per_second": {"HSE06": 1.8, "HISS": 0.8, "r²SCAN": 3.4, "RPBE": -0.1}, "spread_in_decades": 3.5, "rate_over_that_with_D_for_every_moving_H": 2.4}, "forward at 400 °C": {"log10_per_second": {"HSE06": 6.6, "HISS": 6.0, "r²SCAN": 7.5, "RPBE": 5.4}, "spread_in_decades": 2.1, "rate_over_that_with_D_for_every_moving_H": 1.9}, "reverse at 125 °C": {"log10_per_second": {"HSE06": -23.5, "HISS": -26.7, "r²SCAN": -22.6, "RPBE": -20.3}, "spread_in_decades": 6.4, "rate_over_that_with_D_for_every_moving_H": 2.6}, "reverse at 400 °C": {"log10_per_second": {"HSE06": -8.4, "HISS": -10.3, "r²SCAN": -7.9, "RPBE": -6.5}, "spread_in_decades": 3.8, "rate_over_that_with_D_for_every_moving_H": 1.9}}, "electrons_in_HSE06": {"gap of monolayer MoS₂, eV": 2.12, "start": {"iao_charges": {"Cl184": -0.23, "H185": 0.24, "Si71": 1.36, "Si75": 1.38}, "localised orbitals over the valence edge of monolayer MoS₂": [{"eV": -2.87, "spin": "both", "filling": 1.0, "largest_shares": {"Cl184": 0.57}}, {"eV": -1.67, "spin": "both", "filling": 1.0, "largest_shares": {"Si71": 0.2, "Si75": 0.2, "O141": 0.09, "O136": 0.07}}]}, "top": {"iao_charges": {"Cl184": -0.55, "H185": 0.01, "Si71": 1.56, "Si75": 1.56}, "localised orbitals over the valence edge of monolayer MoS₂": [{"eV": -1.57, "spin": "both", "filling": 1.0, "largest_shares": {"Cl184": 0.29}}]}, "end": {"iao_charges": {"Cl184": -0.31, "H185": -0.18, "Si71": 1.67, "Si75": 1.55}, "localised orbitals over the valence edge of monolayer MoS₂": [{"eV": -2.57, "spin": "both", "filling": 1.0, "largest_shares": {"O163": 0.13, "H185": 0.12, "Cl184": 0.12, "O98": 0.05}}]}}, "ends_in_HSE06": {"start": [{"atom": "Cl184", "bonds_angstrom": {"H185": 1.299}}, {"atom": "H185", "bonds_angstrom": {"Cl184": 1.299}}, {"atom": "Si71", "bonds_angstrom": {"O106": 1.619, "O136": 1.652, "O141": 1.661, "Si75": 2.353}, "bond_angles_degrees": [88.4, 101.0, 107.1, 107.8, 109.4, 139.0]}, {"atom": "Si75", "bonds_angstrom": {"O163": 1.613, "O124": 1.631, "O98": 1.659, "Si71": 2.353}, "bond_angles_degrees": [86.3, 104.8, 108.5, 110.1, 113.2, 129.1]}], "end": [{"atom": "Cl184", "bonds_angstrom": {"Si71": 2.029}}, {"atom": "H185", "bonds_angstrom": {"Si75": 1.467}}, {"atom": "Si71", "bonds_angstrom": {"O106": 1.591, "O136": 1.621, "O141": 1.628, "Cl184": 2.029}, "bond_angles_degrees": [106.8, 107.2, 108.1, 108.8, 111.3, 114.7]}, {"atom": "Si75", "bonds_angstrom": {"H185": 1.467, "O163": 1.619, "O124": 1.627, "O98": 1.636}, "bond_angles_degrees": [104.9, 107.0, 109.0, 111.3, 111.4, 113.0]}]}, "near_atoms_in_HSE06_angstrom": {"start": {"H185": [0.63, 3.97, 1.05], "Cl184": [0.5, 4.65, -0.04], "Si71": [0.61, -0.92, 1.19], "Si75": [-1.48, -0.66, 0.14], "O136": [0.49, 0.19, 2.41], "O124": [-2.24, 0.71, -0.3], "O106": [2.16, -1.12, 0.79], "O163": [-1.67, -1.86, -0.92], "O98": [-2.15, -1.07, 1.6], "O141": [0.07, -2.38, 1.78], "O156": [-1.49, 1.91, 1.83], "Si56": [-0.23, 1.59, 2.77], "Si60": [-2.59, 2.0, 0.64], "H178": [-2.53, -2.23, -1.14], "H177": [-1.49, 3.72, -0.29], "Si53": [-1.42, -2.26, 2.44], "O128": [0.86, 2.77, 2.47], "S10": [1.62, -0.27, -3.42], "S4": [-1.55, -0.25, -3.45], "O93": [-2.4, 3.4, -0.17], "Si67": [3.62, -1.46, 1.44], "O130": [3.28, 1.87, 2.24], "O132": [-1.14, -1.85, 3.99], "Si59": [2.36, 2.89, 3.08], "O152": [-4.13, 1.98, 1.13], "O100": [-2.37, -3.56, 2.41], "O134": [3.48, -1.75, 3.03], "O112": [1.49, -2.15, 4.66], "S30": [-3.15, -3.02, -3.43], "O101": [2.85, 4.36, 2.74], "O148": [-4.46, -2.1, 3.1], "S33": [-4.72, -0.27, -3.42], "S27": [1.63, 5.23, -3.43]}, "top, those over 0.1 Å from the start": {"H185": [0.0, 0.0, 0.0], "Cl184": [0.77, 1.42, -0.53], "Si71": [0.63, -0.98, 1.32], "Si75": [-1.68, -0.72, 0.15], "O136": [0.39, 0.07, 2.52], "O124": [-2.47, 0.62, -0.26], "O106": [2.16, -1.24, 0.93], "O141": [-0.01, -2.44, 1.71], "O156": [-1.62, 1.71, 1.92], "Si56": [-0.32, 1.5, 2.84], "Si60": [-2.67, 1.93, 0.71], "H178": [-2.44, -2.2, -1.43], "H177": [-1.43, 3.34, -0.44], "O128": [0.74, 2.68, 2.57], "S10": [1.59, -0.17, -3.51], "S4": [-1.58, -0.15, -3.52], "O93": [-2.33, 3.3, -0.1], "Si67": [3.65, -1.49, 1.56], "O130": [3.21, 1.88, 2.32], "O132": [-1.15, -1.95, 3.99], "Si59": [2.23, 2.85, 3.14], "O134": [3.52, -1.73, 3.15], "S30": [-3.18, -2.91, -3.51], "O101": [2.67, 4.35, 2.86], "S33": [-4.76, -0.17, -3.49], "S27": [1.58, 5.33, -3.51]}, "end, those over 0.1 Å from the start": {"H185": [-2.33, -1.66, -0.92], "Cl184": [0.32, 0.01, -0.57], "Si71": [0.76, -0.89, 1.2], "Si75": [-3.05, -0.85, 0.08], "O136": [0.36, 0.15, 2.37], "O124": [-2.89, 0.72, -0.29], "O106": [2.3, -1.27, 1.15], "O163": [-4.59, -1.32, 0.21], "O98": [-2.37, -1.0, 1.56], "O141": [-0.12, -2.24, 1.4], "O156": [-1.62, 1.83, 1.75], "Si56": [-0.36, 1.57, 2.7], "Si60": [-2.82, 2.0, 0.68], "H178": [-5.1, -1.48, -0.58], "H177": [-1.66, 3.47, -0.54], "Si53": [-1.5, -2.17, 2.26], "O128": [0.73, 2.74, 2.45], "S10": [1.73, -0.33, -3.51], "S4": [-1.45, -0.33, -3.49], "O93": [-2.54, 3.36, -0.18], "Si67": [3.8, -1.49, 1.69], "O130": [3.14, 1.84, 2.33], "O132": [-1.06, -1.86, 3.79], "Si59": [2.19, 2.88, 3.11], "O152": [-4.28, 2.15, 1.35], "O100": [-2.43, -3.5, 2.3], "O134": [3.72, -1.78, 3.28], "S30": [-3.04, -3.07, -3.47], "O101": [2.72, 4.35, 2.84], "O148": [-4.48, -2.02, 3.16], "S33": [-4.63, -0.33, -3.47], "S27": [1.72, 5.18, -3.49]}}, "other_routes_in_r²SCAN": ["Its top lies 0.10 eV under the given one's, and in it Si71–Cl184 also breaks, Si75–H185 also breaks, Si71–Si75 doesn't change as named and Cl184–H185 doesn't change as named."], "run_times": ["r²SCAN relaxation in our DFT code (183 atoms): 63 s on 16 vCPUs (AMD EPYC).", "r²SCAN single point with a search for lower states in our DFT code, 2 runs (182 to 183 atoms): 199 to 249 s each on 16 vCPUs (AMD EPYC, AMD EPYC 9R45).", "sketches of the reaction's routes from a model of springs: 5 s on 2 vCPUs (AMD EPYC).", "searches for saddles and their ends with a learned potential, and not DFT (184 atoms): 156 s on one shared H100.", "r²SCAN single point in our DFT code, 4 runs (184 atoms): 40 to 54 s each on 16 vCPUs (AMD EPYC, Intel Xeon, Intel Xeon 6975P-C).", "r²SCAN relaxation of a reaction's end in our DFT code, 5 runs (182 to 184 atoms): 98 to 403 s each on 16 vCPUs (AMD EPYC, AMD EPYC 9755, Intel Xeon).", "r²SCAN elastic band in our DFT code (184 atoms): 112 s on one H100.", "r²SCAN elastic band in our DFT code (184 atoms): 1,772 s on 16 vCPUs (AMD EPYC 9755).", "r²SCAN single point with a search for lower states in our DFT code, 3 runs (184 atoms): 18 s each on one H100.", "HSE06 relaxation in our DFT code (183 atoms): 453 s on 16 vCPUs (AMD EPYC).", "HSE06 single point with a search for lower states in our DFT code, 2 runs (182 to 183 atoms): 909 to 1,274 s each on 16 vCPUs (AMD EPYC).", "HSE06 relaxation of a reaction's end in our DFT code, 2 runs (184 atoms): 17 to 19 s each on one H100.", "HSE06 elastic band in our DFT code (184 atoms): 199 s on one H100.", "HSE06 single point with a search for lower states in our DFT code, 3 runs (184 atoms): 36 to 39 s each on one H100.", "HSE06 relaxation of a reaction's end in our DFT code (182 atoms): 592 s on 16 vCPUs (Intel Xeon).", "HISS single point with a search for lower states in our DFT code, 3 runs (184 atoms): 56 to 59 s each on one H100.", "HISS single point with a search for lower states in our DFT code, 2 runs (182 to 183 atoms): 1,029 to 2,722 s each on 16 vCPUs (AMD EPYC, Intel Xeon).", "RPBE single point with a search for lower states in our DFT code, 3 runs (184 atoms): 9 to 10 s each on one H100.", "RPBE single point with a search for lower states in our DFT code, 2 runs (182 to 183 atoms): 52 to 78 s each on 16 vCPUs (AMD EPYC, AMD EPYC 9R45).", "r²SCAN displacements of hydrogen in our DFT code, 3 runs (184 atoms): 192 to 198 s each on 16 vCPUs (AMD EPYC 9755)."]}